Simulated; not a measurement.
{"material": "amorphous SiO₂ on monolayer WSe₂", "family": "amorphous insulators on monolayer channels", "design": {"channel": "WSe2", "host": "Si", "guest": null, "share": 0.3, "nitrogen": 0}, "what": "band alignment of amorphous SiO₂ and monolayer WSe₂, as the mean of 16 stacks", "method": "A stack is periodic, with one perfect trigonal prismatic sheet of 12 formula units between the two faces of a film of the insulator. The film was melted and quenched alone by the learned potential PET-MAD, with every mass set to 25 u, and four hydrogens on each face, which extra anions balance (two H₂O in an oxide). Restraints kept it within 21 Å, the anions apart, and each hydrogen on an anion near its face. That potential, with D3's dispersion, laid the sheet on the film and set the stack's height. Then r²SCAN+rVV10 relaxed its atoms for up to about eight steps at Γ, and r²SCAN at one other k-point lined up the sheet and the film's middle by the potentials at their atoms. The insulator's edges are medians over 6 cells of the glass alone, which PET-MAD quenched and r²SCAN relaxed. They are from PBE0 with 1/ε∞ of exact exchange, in one snapshot of PET-MAD's zero-point and 300 K vibrations. The sheet is cut from the 2H crystal, as r²SCAN+rVV10 relaxes that. Its edges are the free sheet's in HSE06, each moved as spin–orbit coupling moves r²SCAN's. The code is our DFT code, but for the crystal, the spin–orbit shifts and the glass's ε∞, which are VASP's. The optical permittivity is from r²SCAN in VASP.", "check_against_measurements": {"summary": "This method failed its check, against 20 barriers for holes by photoemission on MoS₂ and WS₂ of one or more layers. A change of insulator was 1.31 eV off (root mean square), where 0.5 was allowed and predicting no change gives 1.28. The values were 1.0 eV off, and the worst, one each of TiO₂ and ZnO, 2.5 eV. Three changes of channel on silica were 0.95 eV off, against 0.57. Six conduction edges by internal photoemission were from 0.4 eV too low to 1.4 eV too high. These figures are from before hydrogen was tethered to the anions in the melt. The channel's gap, which the barrier for electrons subtracts, is unchecked, as are the density, the permittivity and the bonds.", "properties": {}}, "caveats": ["The barriers rest on the dipoles of the film's faces, which the potential and the assumed amount of hydrogen set, and the standard errors leave that out. The potential feels no long-range field, and nothing keeps a film unpolarised. So a stack's barriers are for the film's middle, between faces whose own can differ by 2 eV. An insulator that is grown on a sheet may meet it quite differently, and its screening of the sheet's gap isn't included.", "A stack has a gap if r²SCAN gives it over 0.3 eV at its one k-point. The others are averaged in, and the mean is unsound if they are the majority.", "By our own rule, a cell is partly crystallised if its cations' strongest Bragg peak is over half a perfect crystal's. Glassy ones have 0.15 to 0.4 of it, and some lie between.", "The hybrid's gaps of these glasses can miss those of real films by about 2 eV either way. Silica's is 9.9 eV against a measured 8.9 (Afanas'ev and Stesmans, 2000).", "The quick quench leaves defects in some films, such as molecules of water, or silicon with under four anions."], "against_photoemission": "In this design's estimate for four sheets, against channels of more than one layer, the insulator's conduction edge over the channel's valence edge is 0.70 eV below one group's measured value.", "percent_of_stacks_with_a_gap": 93.75, "channel_gap_ev": 1.763, "values": {"electron_barrier_ev": 2.394, "hole_barrier_ev": 5.673, "insulator_gap_ev": 9.83, "density_g_cm3": 2.308, "optical_permittivity": 2.179}, "standard_errors_of_sampling": {"electron_barrier_ev": 0.248, "hole_barrier_ev": 0.235, "insulator_gap_ev": 0.192, "density_g_cm3": 0.033, "optical_permittivity": 0.02}, "standard_deviation_between_stacks_ev": 0.83, "with_the_glass_edges_from": {"r2scan": {"electron_barrier_ev": 1.191, "hole_barrier_ev": 3.185}, "hse06": {"electron_barrier_ev": 1.422, "hole_barrier_ev": 4.075}, "dielectric_dependent_pbe0_at_rest": {"electron_barrier_ev": 2.513, "hole_barrier_ev": 5.93}}, "partly_crystallised_but_counted_with_the_rest": {"stacks": "0 of 16", "cells_of_the_glass": "0 of 6"}, "estimate_for_four_sheets": {"how": "No such stack was calculated. Four free sheets' edges are placed by the potentials at their outermost sheet's atoms, in the monolayer's line-up. They are from a 6×6 k-mesh, which can widen the gap by about 0.1 eV.", "electron_barrier_ev": 2.51, "hole_barrier_ev": 5.73, "channel_gap_ev": 1.59}, "definitions": "The barrier for holes is the channel's valence edge less the insulator's, and that for electrons is the insulator's conduction edge less the channel's. By our own rule, the glass's valence edge passes over one filled level for every 20 anions, which in oxides usually puts it 0.2 to 0.7 eV under the highest, and with nitrogen can put it further. Its conduction edge passes over up to as many empty levels that are spread over fewer than ten atoms.", "run_times": ["r²SCAN and HSE06 on the channel in our DFT code, 2 runs (3 to 12 atoms): 24 to 45 s each on 16 vCPUs (AMD EPYC, Intel Xeon).", "melt, quench and vibrations of the glass with PET-MAD, 6 runs (117 atoms): 2,438 to 2,602 s each on 4 vCPUs (AMD EPYC).", "r²SCAN relaxation of the glass in our DFT code, 6 runs (117 atoms): 114 to 294 s each on 16 vCPUs (AMD EPYC, Intel Xeon).", "levels of the glass in our DFT code, once with HSE06 and twice with dielectric-dependent PBE0, 6 runs (117 atoms): 205 to 374 s each on 16 vCPUs (AMD EPYC, Intel Xeon).", "melt and quench of the film with PET-MAD, 16 runs (150 atoms): 1,723 to 2,804 s each on 4 vCPUs (AMD EPYC).", "relaxation of the sheet on the film with PET-MAD and D3, 16 runs (186 atoms): 330 to 785 s each on 4 vCPUs (AMD EPYC).", "r²SCAN+rVV10 relaxation of the stack in our DFT code, 16 runs (186 atoms): 70 to 357 s each on 16 vCPUs (AMD EPYC, Intel Xeon)."]}